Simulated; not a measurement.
{"material": "amorphous Ni₅₉Zr₃₄Cu₇", "family": "amorphous metals", "design": {"base": "Ni", "second": "Cu", "second_percent": 7, "third": "Zr", "third_percent": 34, "fourth": null, "fourth_percent": 0}, "nominal_atomic_percent": {"Cu": 7.0, "Ni": 59.0, "Zr": 34.0}, "method": "The learned potential PET-MAD-S 1.6 cooled 6 melts of about 100 atoms (starting temperature 1800 to 2000 K) at 14 to 15 K/ps, with its pressure corrected to DFT's, to 45% of their starting temperature, and then to 300 K in a few ps. r²SCAN then relaxed each glass's atoms and volume at 0 K. So fast a quench leaves more disorder than a real glass has, and the composition may really crystallise or unmix. VASP then calculated the cells in r²SCAN at one k-point, without spin. A cell counts as relaxed if no force is over 0.15 eV/Å. For the moduli, our DFT code relaxed the atoms of each cell further, to a tolerance of 0.01 eV/Å, in r²SCAN at one k-point, at VASP's volume and with spin treated as in VASP. In the cells that gave moduli, atoms moved by up to 1.41 Å, so some of the moduli are of a slightly different structure from the other values'. Our DFT code then relaxed the atoms again under each of six strains, at ±1%. A cell gives no moduli if an atom then moves by over 0.15 Å. The cells that stay elastic may be stiffer than the others. One k-point is coarse for a metal, so a finer mesh could move the moduli either way. The moduli are Voigt's averages, an upper bound. Neighbours are counted within the mean of their solid-angle shells, and their means are over the atoms. The mean bond length is over all those pairs. The check against measurements used each kind of bond's median instead, and not this mean. In the list of neighbours alone, the pairs of Zr with any metal are instead counted up to the first minimum in each pair's radial distribution function, pooled over our metallic glasses: 3.82 Å for Cu–Zr, 3.74 Å for Ni–Zr and 4.18 Å for Zr–Zr. Those minima are broad, and cutoffs that were 0.1 Å shorter would lower the count around Zr by 2%. The longest of those pairs needn't touch. The solid-angle shells leave out a large atom's furthest neighbours, so the mean coordination number is under this list's average of 13.3, and the mean bond length is shorter than it would be over this list's pairs. Counts up to those minima weren't in the check against measurements. The formation energy is from the elements' crystals and molecules, whose runs had their own cutoff and k-meshes, with no correction.", "check_against_measurements": {"summary": "Against measurements on amorphous metals, this method's mean error, and its root-mean-square error in a change, were: density 3% high and 9% (31 cases); Young's modulus 9% low and 17% (58 cases, and 2 with no value). Over amorphous materials of all sorts, they were 1% high and 2% for 50 bond lengths, and 1% high and 13% for 53 coordination numbers. No formation energy or thermal conductivity was compared. Magnetisations were compared almost only for alloys rich in Fe, Co and Ni. The spins start parallel, so a dilute alloy can keep a moment here and really be no ferromagnet, as Co₄₅Y₅₅ did, with 0.12 T. Moduli for which DFT relaxed the atoms under strain, as here, weren't compared with measurements. In those that were, a learned potential proposed how the atoms shift, which relaxes them less fully, and so gives stiffer values. So this record's method is probably further below measured moduli, on average, than that comparison shows.", "properties": {"density": {"bar": "missed, with an error in a change of 9%, against a bar of 5.5% and 80% for predicting no change", "least_change_taken_as_resolved": "10%"}, "Young's modulus": {"bar": "unchecked", "least_change_taken_as_resolved": "22%"}}}, "density_g_per_cm3": {"mean": 8.03, "standard_error": 0.008, "cells": 6}, "youngs_modulus_gpa": {"mean": 91.097, "standard_error": 3.885, "cells": 5}, "mean_coordination": {"mean": 11.883, "standard_error": 0.035, "cells": 6}, "mean_bond_length_angstrom": {"mean": 2.761, "standard_error": 0.002, "cells": 6}, "formation_energy_ev_per_atom": {"mean": -0.306, "standard_error": 0.002, "cells": 6}, "reuss_lower_bound_on_youngs_modulus_gpa": 81.642, "neighbours": {"Cu": {"Cu": {"number": 0.714, "median_distance_angstrom": 2.614}, "Ni": {"number": 6.0, "median_distance_angstrom": 2.571}, "Zr": {"number": 5.524, "median_distance_angstrom": 2.855}}, "Ni": {"Cu": {"number": 0.716, "median_distance_angstrom": 2.571}, "Ni": {"number": 5.216, "median_distance_angstrom": 2.556}, "Zr": {"number": 5.52, "median_distance_angstrom": 2.734}}, "Zr": {"Cu": {"number": 1.143, "median_distance_angstrom": 2.855}, "Ni": {"number": 9.571, "median_distance_angstrom": 2.734}, "Zr": {"number": 6.03, "median_distance_angstrom": 3.404}}}, "notes_on_the_results": {"remarks": ["Cell 3 gave no elastic constants. An atom moved by over 0.15 Å under a strain of 1%, which doesn't count as elastic."]}, "run_times": ["melt and quench on the learned potential PET-MAD-S 1.6, 6 runs (96 to 101 atoms): 3,954 to 4,822 s each on 4 vCPUs (Intel Xeon).", "tight r²SCAN relaxation in our DFT code, 6 runs (96 to 101 atoms): 31 to 85 s each on 16 vCPUs (AMD EPYC, Intel Xeon).", "r²SCAN relaxations in our DFT code at a strain of each sign, 31 runs (96 to 101 atoms): 53 to 242 s each on 16 vCPUs (AMD EPYC, Intel Xeon)."]}